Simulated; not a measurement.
{"material": "amorphous Si₉₄Al₆ oxynitride with 81% N", "family": "silicate glasses and oxynitrides", "design": {"base": "Si", "second": "Al", "second_percent": 6, "third": null, "third_percent": 0, "fourth": null, "fourth_percent": 0, "nitrogen": 81}, "nominal_atomic_percent": {"Al": 2.5, "N": 47.28, "O": 11.09, "Si": 39.13}, "method": "One cell of this glass, which learned potentials quenched from the melt and DFT then relaxed. One cell's values scatter about the glass's. Springs kept the hot anions from pairing. So fast a quench leaves more disorder than a real glass has, and the composition may really crystallise or unmix. VASP then calculated the cells in r²SCAN+rVV10 at one k-point, without spin. A cell counts as relaxed if no force is over 0.15 eV/Å. A learned potential proposes how the ions follow a strain or a field, and directions in which it slides are pinned. That can leave one cell's modulus a fifth too high. The moduli are Voigt's averages, an upper bound. Neighbours are counted within 1.32 times the cation's usual distance to its three nearest anions, and their means are over the cations. The mean bond length averages each kind of bond's median. The formation energy is from the elements' crystals and molecules, whose runs had their own cutoff and k-meshes, with no correction. The electrons' responses are plain r²SCAN's. The spectrum is of independent electrons on a finer mesh, with the empty bands raised by HSE06's shift. Tauc's line is fitted where α is 30,000 to 200,000 per cm, and no gap is given where it ends well below the cells' lowest transitions. The index is at 633 nm, from ε∞ in a finite field, with that spectrum's dispersion.", "check_against_measurements": {"summary": "Against measurements on dense films and bulk glasses of oxides and oxynitrides, this method's mean error, and its root-mean-square error in a change, were: density 1% low and 5% (45 cases); Young's modulus 18% low and 21% (29 cases); index 1% high and 3% (34 cases); dielectric constant κ 3% low and 37% (76 cases); Tauc gap 13% low and 23% (31 cases, and 1 with no value). Over amorphous materials of all sorts, they were 1% high and 2% for 50 bond lengths, and 1% high and 13% for 53 coordination numbers. No formation energy or thermal conductivity was compared.", "properties": {"density": {"bar": "met", "least_change_taken_as_resolved": "12%"}, "Young's modulus": {"bar": "missed, with an error in a change of 21% (23% among films), against a bar of 11% and 64% for predicting no change", "least_change_taken_as_resolved": "26%"}, "refractive index": {"bar": "missed, with an error in a change of 4.1% among films, against a bar of 3.5% and 19% for predicting no change", "least_change_taken_as_resolved": "7%"}, "dielectric constant κ": {"bar": "missed, with an error in a change of 37% (45% among films), against a bar of 15% and 90% for predicting no change", "least_change_taken_as_resolved": "45%"}, "Tauc gap": {"bar": "missed, with an error in a change of 23%, against a bar of 9% and 39% for predicting no change", "least_change_taken_as_resolved": "26%"}, "mean bond length": {"bar": "missed, with an error in a change of 2.7% among films, against a bar of 2% and 22% for predicting no change", "least_change_taken_as_resolved": "4%"}, "mean coordination number": {"bar": "missed, with an error in a change of 13% (15% among films), against a bar of 10% and 69% for predicting no change", "least_change_taken_as_resolved": "17%"}}}, "atoms_in_the_cell": {"Al": 3, "N": 45, "O": 11, "Si": 37}, "density_g_per_cm3": 3.014, "youngs_modulus_gpa": 219.914, "mean_coordination": 4.025, "mean_bond_length_angstrom": 1.738, "formation_energy_ev_per_atom": -1.381, "static_dielectric_constant": 8.173, "refractive_index": 1.963, "tauc_gap_ev": 4.847, "bulk_modulus_gpa": 150.331, "shear_modulus_gpa": 87.532, "electronic_dielectric_constant": 3.757, "hse06_gap_between_levels_at_gamma_ev": 4.568, "failures": [], "structure_from_the_learned_potential": {"cubic_cell_side_angstrom": 10.205, "positions_angstrom": {"Al": [[0.802, 5.212, 5.087], [3.99, 8.79, 7.403], [9.773, 6.026, 2.323]], "N": [[9.961, 5.161, 0.669], [8.557, 9.792, 1.688], [8.116, 8.219, 6.142], [0.261, 1.26, 7.207], [9.412, 2.281, 1.374], [0.461, 3.069, 9.115], [0.767, 5.638, 8.352], [2.185, 8.675, 4.348], [3.901, 1.466, 1.095], [7.263, 3.841, 5.043], [7.506, 1.803, 7.238], [3.507, 4.901, 8.186], [4.263, 4.22, 0.516], [8.302, 9.929, 8.639], [3.542, 9.347, 9.319], [8.161, 6.919, 2.331], [4.538, 4.746, 5.55], [5.344, 3.269, 7.987], [7.78, 4.123, 2.418], [8.663, 4.212, 7.382], [9.25, 2.438, 5.0], [3.535, 2.516, 6.11], [5.843, 8.252, 8.072], [4.217, 0.722, 4.034], [8.652, 6.654, 8.308], [5.642, 0.72, 9.086], [2.839, 7.36, 7.101], [6.725, 6.092, 6.445], [9.666, 7.887, 0.123], [1.788, 1.42, 4.639], [5.677, 9.506, 2.57], [6.884, 8.344, 0.122], [0.966, 3.789, 6.273], [0.726, 7.369, 2.736], [3.62, 3.448, 3.234], [2.434, 6.06, 4.499], [0.427, 0.313, 9.881], [6.249, 5.56, 8.984], [0.354, 6.838, 5.83], [5.775, 5.726, 3.709], [3.492, 6.026, 2.413], [7.18, 2.966, 9.933], [7.231, 0.004, 4.361], [6.591, 1.62, 2.152], [5.271, 8.568, 5.569]], "O": [[3.124, 10.006, 6.491], [2.915, 8.387, 1.719], [4.467, 7.028, 0.012], [2.717, 1.608, 8.906], [6.091, 5.947, 1.211], [9.802, 9.437, 4.453], [2.158, 7.008, 9.731], [9.845, 4.808, 3.76], [1.727, 3.246, 1.269], [0.173, 8.596, 7.797], [0.839, 10.202, 2.327]], "Si": [[3.357, 2.297, 4.503], [0.18, 4.137, 7.777], [6.681, 9.529, 9.052], [8.271, 8.147, 1.146], [3.126, 8.15, 0.151], [1.068, 1.509, 8.761], [0.639, 2.166, 5.717], [7.556, 5.462, 7.822], [9.779, 9.18, 9.203], [1.999, 7.33, 5.644], [8.489, 9.682, 5.353], [8.785, 0.666, 7.259], [2.378, 6.191, 8.274], [8.113, 3.034, 6.252], [4.908, 4.44, 9.114], [9.461, 7.469, 6.969], [4.084, 3.833, 6.905], [6.981, 5.696, 2.516], [0.257, 3.507, 0.56], [7.628, 2.773, 1.287], [3.327, 3.104, 1.499], [9.904, 6.306, 9.567], [3.934, 0.754, 9.643], [2.757, 0.016, 4.966], [6.024, 7.16, 9.48], [2.426, 7.239, 2.941], [9.945, 0.622, 1.28], [8.563, 3.67, 3.909], [6.504, 2.198, 8.639], [5.581, 9.639, 4.335], [6.482, 7.788, 6.458], [6.148, 5.1, 5.22], [4.499, 5.756, 1.161], [7.247, 0.117, 2.64], [3.951, 5.154, 3.927], [0.657, 8.948, 3.362], [4.982, 0.87, 2.285]]}}, "structure_relaxed_by_dft": {"cubic_cell_side_angstrom": 10.201, "positions_angstrom": {"Al": [[0.82, 5.198, 5.109], [4.006, 8.794, 7.434], [9.752, 6.056, 2.347]], "N": [[9.935, 5.172, 0.698], [8.566, 9.787, 1.691], [8.089, 8.152, 6.104], [0.261, 1.243, 7.216], [9.374, 2.298, 1.394], [0.425, 3.069, 9.123], [0.759, 5.65, 8.382], [2.185, 8.702, 4.401], [3.888, 1.461, 1.052], [7.254, 3.766, 5.021], [7.505, 1.815, 7.259], [3.513, 4.95, 8.261], [4.249, 4.226, 0.526], [8.299, 9.927, 8.654], [3.532, 9.355, 9.303], [8.119, 6.927, 2.372], [4.455, 4.426, 5.493], [5.235, 3.181, 8.061], [7.746, 4.137, 2.439], [8.696, 4.235, 7.318], [9.303, 2.465, 5.006], [4.044, 2.954, 5.685], [5.835, 8.233, 8.035], [4.217, 0.697, 3.967], [8.628, 6.649, 8.294], [5.651, 0.697, 9.084], [2.835, 7.384, 7.123], [6.605, 6.004, 6.444], [9.638, 7.876, 0.134], [1.919, 1.471, 4.794], [5.693, 9.489, 2.515], [6.871, 8.321, 0.113], [1.088, 3.778, 6.328], [0.716, 7.411, 2.756], [3.584, 3.452, 3.133], [2.463, 6.064, 4.512], [0.426, 0.318, 9.904], [6.279, 5.545, 9.005], [0.368, 6.813, 5.851], [5.677, 5.661, 3.759], [3.43, 6.036, 2.369], [7.109, 3.04, 9.933], [7.233, 10.172, 4.337], [6.579, 1.618, 2.118], [5.254, 8.499, 5.487]], "O": [[3.313, 10.118, 6.51], [2.935, 8.428, 1.744], [4.451, 7.034, 10.181], [2.714, 1.622, 8.831], [6.037, 5.961, 1.26], [9.809, 9.451, 4.499], [2.136, 7.048, 9.771], [9.861, 4.813, 3.769], [1.698, 3.213, 1.24], [0.155, 8.588, 7.8], [0.84, 0.074, 2.396]], "Si": [[3.392, 2.259, 4.317], [0.198, 4.151, 7.791], [6.687, 9.504, 9.039], [8.244, 8.142, 1.16], [3.125, 8.184, 0.169], [1.041, 1.512, 8.773], [0.663, 2.172, 5.771], [7.551, 5.451, 7.803], [9.77, 9.177, 9.217], [1.998, 7.33, 5.66], [8.464, 9.651, 5.369], [8.768, 0.643, 7.246], [2.352, 6.238, 8.32], [8.128, 3.011, 6.249], [4.994, 4.405, 9.189], [9.442, 7.457, 6.96], [3.977, 3.813, 7.107], [6.932, 5.702, 2.555], [0.218, 3.518, 0.568], [7.598, 2.798, 1.284], [3.301, 3.093, 1.431], [9.866, 6.304, 9.582], [3.936, 0.762, 9.6], [2.838, 0.007, 4.995], [6.018, 7.152, 9.452], [2.411, 7.265, 2.927], [9.937, 0.637, 1.303], [8.581, 3.663, 3.896], [6.507, 2.172, 8.658], [5.604, 9.58, 4.278], [6.451, 7.727, 6.401], [6.115, 4.968, 5.223], [4.454, 5.778, 1.135], [7.253, 0.125, 2.624], [3.895, 5.145, 3.834], [0.658, 8.983, 3.4], [4.995, 0.847, 2.219]]}}, "run_times": ["melt and quench on the learned potential PET-MAD-S 1.6 (with VASP's single points, to correct its pressure), 6 runs (96 to 103 atoms): 6,168 to 6,521 s each on 4 vCPUs (AMD EPYC).", "r²SCAN+rVV10 relaxation in VASP, 6 runs (96 to 103 atoms): 171 to 472 s each on 16 vCPUs (AMD EPYC, Intel Xeon).", "r²SCAN response to a field in VASP, 4 runs (96 to 103 atoms): 891 to 1,230 s each on 16 vCPUs (AMD EPYC).", "r²SCAN+rVV10 force constants in VASP, 4 runs (96 to 103 atoms): 361 to 569 s each on 16 vCPUs (AMD EPYC, Intel Xeon).", "r²SCAN+rVV10 elastic constants in VASP, 6 runs (96 to 103 atoms): 626 to 773 s each on 16 vCPUs (AMD EPYC, Intel Xeon).", "HSE06 levels in VASP, 4 runs (96 to 103 atoms): 86 to 145 s each on 16 vCPUs (AMD EPYC, Intel Xeon).", "r²SCAN optical spectrum in VASP, 4 runs (96 to 103 atoms): 323 to 638 s each on 16 vCPUs (AMD EPYC, Intel Xeon)."]}